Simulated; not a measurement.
{"formula": "Na2CeAg2S4", "space_group": "C2/m", "property": "spin–orbit splittings at the band edges", "method": {"name": "r²SCAN with spin–orbit coupling", "program": "dft", "known_error": "In our tests on 11 semiconductors with no atom heavier than tellurium, r²SCAN's split-off energies were typically 5% under the measured ones (in Carrier and Wei, arXiv:cond-mat/0403409), while its gaps are usually too narrow, and its spin splittings have had only one test against measurement (Sakano et al., arXiv:1205.3005)."}, "notes": ["The bands, and so the gap, were made self-consistent with spin–orbit coupling, with no atom moved.", "The crystal has an inversion, which with time reversal keeps every level twofold, so no band's spins are split.", "Coordinates of k are in the reciprocal axes of the conventional cell.", "The remaining notes are on the crystal's structure and ground state.", "r²SCAN leaves the 4f electron of trivalent Ce at the Fermi level, which can make an insulator a metal. A partly filled 4f shell has several states in r²SCAN, and a calculation can end in one that is up to 0.1 eV per atom above the lowest.", "r²SCAN puts Cu's and Ag's filled d levels too high, so such a compound's gap is typically 0.6 to 1.1 eV too narrow, and can close."], "caution": "The crystal's structure or ground state is in some doubt; see the notes after the results.", "values": {"r²SCAN_gap_without_the_coupling_eV": 0.73, "r²SCAN_gap_with_the_coupling_eV": 0.59, "valence_top_at": "Γ", "conduction_bottom_at": "zone-boundary point k = (0.5, 0.5, 0)", "valence_spin_splitting_meV": 0, "valence_spin_splitting_coefficient_α_eV_Å": 0, "conduction_spin_splitting_meV": 0, "conduction_spin_splitting_coefficient_α_eV_Å": 0}, "structure": {"cell": {"a": 14.973, "b": 4.053, "c": 7.541, "beta": 118.14}, "sites": [["Na", "4i", 0.1514, 0, 0.5466], ["Ag", "4i", 0.3253, 0, 0.0398], ["Ce", "2a", 0, 0, 0], ["S", "4i", 0.2088, 0, 0.2112], ["S", "4i", 0.4879, 0, 0.7404]], "relaxed_in": "r²SCAN", "starting_structure": "a calculated one from the Alexandria database"}, "ground_state": {"method": "r²SCAN", "program": "dft", "energy_above_hull_meV_per_atom": 31, "magnetic_order": "none"}, "notes_on_the_results": {"notes": ["Without the coupling, neither edge is a threefold level that lies clear of the other bands, so no split-off energy is given.", "The remaining notes are on the crystal's structure and ground state.", "Its Ce comes out tetravalent, with no moment, which is doubtful in a compound without N, O, F or Cl: in our tests Ce was trivalent in all 30 such compounds that had a gap and a measured structure, though most of their formulas ask for that. So the real crystal, if it exists, may have moments on Ce, and then a narrower gap or none, whatever the method's usual error."]}, "run_times": {"this_property": ["r²SCAN+SOC single point with band energies (9 atoms, 80 k-points, with a search for the band edges over many further k-points): 34 s on 16 vCPUs (Intel Xeon)."]}}